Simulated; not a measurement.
{"formula": "BaLuCuFeO5", "space_group": "P4mm", "property": "band gap", "method": {"name": "HSE06, without phonons or spin–orbit coupling", "program": "dft", "known_error": "In our tests on 44 magnetic insulators of 3d metals, HSE06 missed the measured gap, mostly an edge of absorption, by 0.7 eV on average, and was usually too wide."}, "notes": ["Whether the gap is direct is judged in the zone of the magnetic cell, which is twice as large as the crystal's primitive cell and folds its bands.", "HSE06 can hold up moments and open a false gap in a compound that is really a metal, as many with one d electron or a mixed valence are.", "Excitations within a partly filled d shell can absorb light far below this gap.", "The remaining notes are on the crystal's structure and ground state.", "r²SCAN binds monovalent Cu in oxides too weakly against divalent Cu and the metal, by about 0.1 eV for each Cu atom in our test against measurement. So it makes Cu₂O unstable against CuO and Cu, though the real one is stable.", "r²SCAN+U can choose the wrong magnetic order, or give one to a crystal that really has none."], "structure": {"cell": {"a": 3.834, "c": 7.784}, "sites": [["Ba", "1a", 0, 0, 0], ["Lu", "1a", 0, 0, 0.4647], ["Cu", "1b", 0.5, 0.5, 0.26], ["Fe", "1b", 0.5, 0.5, 0.7043], ["O", "1b", 0.5, 0.5, 0.9424], ["O", "2c", 0.5, 0, 0.2809], ["O", "2c", 0.5, 0, 0.6346]], "relaxed_in": "r²SCAN+U (U = 2.5 eV on Fe)", "starting_structure": "a calculated one from the Materials Project"}, "values": {"band_gap_eV": 2.74, "gap_type": "indirect", "least_direct_gap_eV": 3.42, "sizes_of_the_largest_moments_within_atomic_spheres_μB": {"Fe": 3.77, "Cu": 0.67, "O": 0.22}}, "ground_state": {"method": "r²SCAN+U", "program": "dft", "energy_above_hull_meV_per_atom": 2, "band_gap_eV": 0.46, "magnetic_order": "antiferromagnetic"}, "run_times": {"this_property": ["HSE06 single point with band energies (18 atoms, 32 k-points, bands at 3 k-points, spin-polarised): 62 s on 16 vCPUs (AMD EPYC)."]}}